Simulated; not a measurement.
{"formula": "BiRhSe", "space_group": "P2_13", "property": "electric field gradients and quadrupole couplings", "method": {"name": "r²SCAN", "program": "dft", "known_error": "In our tests on 74 crystals, 83 quadrupole couplings of various elements lay typically 10% from the measured ones, and within 25% four times in five, though small ones can be far off."}, "notes": ["The gradients are for atoms at rest. Vzz is the tensor's principal value of largest size. A coupling is the size of eQVzz/h, for the isotope's tabulated quadrupole moment Q (Stone, IAEA, INDC(NDS)-0833, 2021, and for Bi arXiv:2503.19488). The gradients are calculated with harder PAW data than usual, which can change the gradients at elements other than Bi by about a tenth.", "Spin–orbit coupling is left out, which can move the gradients at and beside Bi. In our tests it moved some heavy elements' by next to nothing, and Bi's in Bi₂Se₃ by over half.", "The remaining notes are on the crystal's structure and ground state.", "The ground state's two gaps alone don't show whether spin–orbit coupling has inverted the bands.", "Without spin–orbit coupling, the gap in r²SCAN of a compound of Pb, Bi or Po can be far wider than the real one, as it is in PbTe and Bi₂Te₃.", "With spin–orbit coupling a gap in r²SCAN is usually too narrow, unless the bands are inverted, so it needn't be nearer the real one than the gap without."], "values": {"sites": {"Bi": {"Vzz_1e21_V_per_m2": 92.9, "asymmetry": 0.0, "Vzz_axis": "along ⟨111⟩ (towards a neighbouring Se)", "isotope": "209Bi", "quadrupole_coupling_size_MHz": 948, "highest_NQR_line_MHz": 158}, "Rh": {"Vzz_1e21_V_per_m2": -2.7, "asymmetry": 0.0}, "Se": {"Vzz_1e21_V_per_m2": 2.64, "asymmetry": 0.0}}}, "structure": {"cell": {"a": 6.34}, "sites": [["Bi", "4a", 0.371, 0.371, 0.371], ["Rh", "4a", 0.0125, 0.0125, 0.0125], ["Se", "4a", 0.622, 0.622, 0.622]], "relaxed_in": "r²SCAN", "starting_structure": "a calculated one from the Materials Project"}, "ground_state": {"method": "r²SCAN", "program": "dft", "energy_above_hull_meV_per_atom": 0, "magnetic_order": "none"}, "notes_on_the_results": {"notes": ["Among the atoms of Bi, Vzz lies along 4 different directions.", "By Löwdin's projections, Bi's p orbital along the axis of Vzz holds 0.73 electrons, and the two across it 1.10 each on average. These counts move charge from anions to cations, so they compare only between sites with like neighbours, and to about 0.03 electron. In our tests such counts followed large changes of a gradient, but not always those of about 10%."]}, "run_times": {"this_property": ["r²SCAN single point with electric field gradients (12 atoms, 250 k-points, 800 eV cutoff): 35 s on 4 vCPUs (AMD EPYC).", "r²SCAN single point (12 atoms, 250 k-points): 20 s on 4 vCPUs (AMD EPYC).", "Together these used 3.7 vCPU-minutes."]}}